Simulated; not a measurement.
{"formula": "BaSi2O4(OH)2·2H2O", "space_group": "P2_1/c", "property": "surface energy and band edges", "of": {"face": "(1 0 0)", "termination": "H, with half a plane of O2H2 at 0.50 Å and OH at 1.45 Å beneath it as cut"}, "method": {"name": "r²SCAN on a slab, with HSE06 for the band edges that are marked so", "program": "dft", "known_error": "In our tests on ten faces, ionisation energies were on average 0.4 eV off in HSE06 and 0.8 in r²SCAN, and up to 1.1 and 1.7 too low (MgO), and seven faces' affinities 0.3 and 0.4 eV off on average, and up to 0.9 and 1.2; the surface energy is untested."}, "notes": ["The band edges are the crystal's own, and leave out the face's states in the gap.", "The cut isn't flat, but goes round some atoms.", "The cut breaks 9.0 Ba–O (2.84 to 2.86 Å) bonds per nm², besides 9.0 H···O (1.81 to 1.93 Å) hydrogen bonds, for the two new faces together.", "The slab is bare and stoichiometric. A learned potential (PET-OMat) chose its cut and starting positions, from which r²SCAN relaxed it, with its middle held. A reconstruction may have been missed.", "The remaining notes are on the crystal's structure and ground state.", "The gap in r²SCAN is typically 20 to 30% too narrow, by our tests."], "caution": "Some of these results are doubtful; see the notes after them.", "values": {"surface_energy_J_per_m2": 0.34, "ionisation_energy_eV": 6.9, "electron_affinity_eV": 1.03, "ionisation_energy_hse06_eV": 7.72, "electron_affinity_hse06_eV": 0.7, "gap_at_face_eV": 5.55, "filled_surface_states_above_valence_top_eV": 0.18, "empty_surface_states_below_conduction_bottom_eV": 0.14, "tensile_surface_stress_averaged_over_directions_N_per_m": 0.4, "outer_atoms_move_out_from_slab_middle_A": {"H": -0.74}}, "structure": {"cell": {"a": 7.859, "b": 10.577, "c": 8.447, "beta": 94.83}, "sites": [["Ba", "4e", 0.2042, 0.1487, 0.1237], ["H", "4e", 0.0036, 0.6113, 0.0464], ["H", "4e", 0.0677, 0.6383, 0.726], ["H", "4e", 0.1142, 0.0833, 0.8024], ["H", "4e", 0.1681, 0.0379, 0.4949], ["H", "4e", 0.182, 0.6705, 0.2367], ["H", "4e", 0.415, 0.5672, 0.1593], ["Si", "4e", 0.299, 0.7451, 0.9683], ["Si", "4e", 0.4904, 0.1165, 0.7735], ["O", "4e", 0.0053, 0.5697, 0.671], ["O", "4e", 0.1212, 0.1194, 0.4577], ["O", "4e", 0.1441, 0.7098, 0.3374], ["O", "4e", 0.2341, 0.6286, 0.0684], ["O", "4e", 0.306, 0.1508, 0.8214], ["O", "4e", 0.3564, 0.634, 0.5827], ["O", "4e", 0.4659, 0.7107, 0.8731], ["O", "4e", 0.4827, 0.0302, 0.2807]], "relaxed_in": "r²SCAN", "starting_structure": "a measured one from the Crystallography Open Database", "slab": {"atoms": 204, "thickness_A": 23.5, "surface_cell": {"a": 8.45, "b": 10.58, "gamma": 90.0}}}, "ground_state": {"method": "r²SCAN", "program": "dft", "energy_above_hull_meV_per_atom": 0, "magnetic_order": "none"}, "notes_on_the_results": {"notes": ["Relaxing moves H atoms by up to 2.3 Å, so the values are of a face that has rearranged, and may no longer end as it was cut.", "The lowest of the face's empty states lies only 1.17 eV under the vacuum level, and so may reach well outside the face.", "Another cut of this face gives 0.36 J/m²."]}, "run_times": {"this_property": ["The learned potential PET-OMat, first guess at the structure, which DFT may not use (68 atoms): 15 s on 4 vCPUs (Intel Xeon).", "The learned potential PET-OMat, screening and relaxations of candidate slabs, 5 runs: from 7 s (at most 128 atoms) to 20 min (at most 200 atoms, 7 faces) on 16 vCPUs (AMD EPYC), summing to 33 min.", "r²SCAN relaxation in a fixed cell, 10 runs (cell with vacuum): from 40 s (136 atoms, 6 k-points, 12 steps) to 3.8 min (204 atoms, 6 k-points, 8 steps) on 16 vCPUs, summing to 17 min.", "r²SCAN single point, 18 runs: from 5 s (68 atoms, 3×3×3 k-mesh) to 2.1 min (204 atoms, 6 k-points, cell with vacuum) on 16 vCPUs, summing to 12 min.", "r²SCAN single point with band energies, 7 runs: from 5 s (68 atoms, 8 k-points, bands at 1 k-point) to 5.3 min (204 atoms, 6 k-points, bands at 14 k-points, cell with vacuum) on 16 vCPUs, summing to 17 min.", "HSE06 single point (68 atoms, 8 k-points): 28 s on 32 vCPUs (Intel Xeon).", "HSE06 single point, 5 runs (4 k-points, cell with vacuum): from 74 s (68 atoms) to 4.6 min (136 atoms) on 16 vCPUs, summing to 10 min.", "Together these used 24 vCPU-hours.", "These runs were for 5 cuts of its faces together."]}}